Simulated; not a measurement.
{"formula": "Cs3K3CoF8", "space_group": "C2/m", "property": "refractive index and optical absorption", "method": {"name": "r²SCAN+U by independent particles, moved to HSE06's gap, without excitons, local fields, phonons or spin–orbit coupling", "program": "dft", "known_error": "We have no test on magnets, and in our tests on 54 other crystals with direct gaps over 1.2 eV, it missed the refractive index measured below the gap by 3% on average."}, "notes": ["In a magnet one shift for all transitions is crude, and those within an ion's own shell, which colour many such crystals, are missing.", "The onsets share the error of HSE06's gap. In our tests on 44 magnetic insulators of 3d metals, HSE06 missed the measured gap, mostly an edge of absorption, by 0.7 eV on average, and was usually too wide.", "The remaining notes are on the crystal's structure and ground state.", "In our tests on five chlorides and bromides, the gap in r²SCAN with a U was up to 1.5 eV too narrow. We have tested no fluoride, whose gap may be several eV too narrow.", "r²SCAN+U can choose the wrong magnetic order, or give one to a crystal that really has none.", "With a U, an order of the d orbitals can distort a crystal far more than it really does."], "caution": "The crystal's structure or ground state is in some doubt; see the notes after the results.", "values": {"refractive_index_at_long_wavelengths": 1.47, "electronic_permittivity": 2.15, "refractive_index_at_589_nm": 1.48, "birefringence_at_long_wavelengths": 0.002, "birefringence_at_589_nm": 0.002, "abbe_number": 70, "onset_of_direct_absorption_at_1_per_μm_eV": 6.35, "onset_above_band_gap_eV": 2.47, "onset_of_direct_absorption_at_10_per_μm_eV": 8.17, "direct_absorption_at_589_nm_per_μm": 0, "efficiency_of_an_ideal_solar_cell_0.5_μm_thick_by_direct_absorption_percent": 0.0}, "structure": {"cell": {"a": 13.165, "b": 7.63, "c": 7.948, "beta": 123.35}, "sites": [["Cs", "2a", 0, 0, 0], ["Cs", "4e", 0.25, 0.25, 0], ["K", "2d", 0, 0.5, 0.5], ["K", "4f", 0.25, 0.25, 0.5], ["Co", "2c", 0, 0, 0.5], ["F", "4i", 0.1909, 0, 0.6763], ["F", "4i", 0.2621, 0, 0.2869], ["F", "8j", 0.0073, 0.1993, 0.3242]], "relaxed_in": "r²SCAN+U (U = 2.3 eV on Co)", "starting_structure": "a calculated one from the Alexandria database"}, "ground_state": {"method": "r²SCAN+U", "program": "dft", "energy_above_hull_meV_per_atom": 57, "magnetic_order": "ferromagnetic", "kind_of_order_is_decided_in_this_method": false}, "notes_on_the_results": {"notes": ["Every transition is moved up by 0.54 eV, which makes the least direct gap 3.94 eV, as in HSE06. The band gap in HSE06 is 3.88 eV, and without a phonon or the flip of a spin nothing is absorbed between the two.", "The transition across r²SCAN+U's least direct gap, at Γ, is forbidden or nearly so: its Kane energy 2|p|²/m is under 0.01 eV. The first transition at that point whose mean Kane energy is 1 eV or more lies 2.53 eV higher.", "Direct absorption that is under 1 per μm, but can still matter in a thick piece, begins at the least direct gap of 3.94 eV.", "Some polarisation reaches 1 per μm at 5.87 eV, and at 6.46 eV all of them do, a spread of 0.59 eV. The first polarisation lies nearly perpendicular to the ab plane and the last along a, 85° apart. In between, the strongest absorption falls back to 1.0 per μm, at 6.10 eV.", "Up to 11 eV, the mean ε₂, smoothed by 0.1 eV, has peaks of 0.30 at 7.3 eV and 1.1 at 9.2 eV.", "The remaining notes are on the crystal's structure and ground state.", "The crystal's structure is within 0.1 Å of space group R-3m.", "The crystal's relaxation began in space group R-3m with 15 atoms in the primitive cell, and didn't keep that symmetry.", "The magnetic order is undecided, since the lowest states are too close to rank with confidence. The spins lie 7.6 Å or more apart and hardly couple, so they would be paramagnetic at all but the lowest temperatures."]}, "run_times": {"this_property": ["HSE06 single point with band energies (15 atoms, 16 k-points, bands at 3 k-points, spin-polarised): 1.8 min on 16 vCPUs (Intel Xeon).", "r²SCAN+U single point with independent-particle optics (15 atoms, 128 k-points, 133 bands, k·p interpolation between the k-points, spin-polarised): 1.8 min on 16 vCPUs (Intel Xeon).", "r²SCAN+U single point with independent-particle optics (15 atoms, 128 k-points, 1 k-point for the optics, 34 empty bands, spin-polarised): 60 s on 16 vCPUs (Intel Xeon).", "Together these used 74 vCPU-minutes."]}}